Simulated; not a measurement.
{"material": "amorphous SiO₂/largely crystalline HfO₂ with an oxide layer of 75% Ga and 25% Ba", "family": "dipole layers between amorphous silica and largely crystalline hafnia", "design": {"dopant": "Ga", "codopant": "Ba", "share": 25}, "added_cations_1e14_per_cm2": {"Ba": 1.81, "Ga": 5.44}, "method": "Learned potentials made this structure. NEP89 quenched the two films, and PET-MAD relaxed them, and then, with every mass set to 25 u, melted the middle of the stack at 5000 K, held it at 3200 K for 4.5 ps, cooled it to 1400 K in 9 ps and then to 100 K, and relaxed it. r²SCAN at 500 eV (PAW, Γ point, dipole correction) then relaxed it for up to 12 steps, towards 0.12 eV/Å. Atoms tagged 0 stayed where the potentials put them, and those tagged 2 moved as one body. The undoped stacks' and crystalline oxides' values were calculated beforehand in the DFT code, with the same PAW files. A threshold shift is the vacuum step of a blank, which is the same stack with a layer of HfO₂, less this stack's.", "check_against_measurements": "This method missed its check: for six elements, differences between mean shifts were 0.32 V off, where 0.25 was allowed and predicting no change gives 0.44. That supports a large change's direction, and not its size. The other quantities are unchecked. No measured shift was compared for Ba. No measured shift was compared for Ga.", "limits": "There is no silicon channel, gate metal or fixed charge, and the layer was put at the interface by hand. The potentials have no explicit long-range electrostatics. PET-MAD's energies favour large dipoles more than r²SCAN's do, so it probably exaggerates differences between layers. The slab's free faces can set its gap. The melt's height is fixed by an assumed volume for each oxide, which the added thickness mostly repeats.", "note": "This is one small glass. Its step scatters from glass to glass by 0.6 to 1.2 V, depending on the layer, so only the mean of many is a prediction. A state's shares are as the DFT code divides it among the atoms, and another division would give other shares.", "zero_of_the_shifts": "The blank only adds HfO₂ to HfO₂, which should shift nothing, yet its vacuum step lies 0.26 ± 0.05 V from that of the stack with no layer, for an unknown cause. So the zero of these shifts is unsure by about that much, and those from the blank were mostly more negative than the measured ones.", "threshold_shift_of_all_cells_V": {"mean": -0.39, "standard_error": 0.079, "cells": 128, "mean_from_the_stack_with_no_layer": -0.126}, "r2SCAN": {"vacuum_step_hafnia_less_silica_eV": -2.15, "slab_gap_eV": 3.942, "highest_filled_state_shares": {"Si": 0.03, "O": 0.96, "Hf": 0.0, "Ga": 0.01, "Ba": 0.0}, "lowest_empty_state_shares": {"Si": 0.0, "O": 0.44, "Hf": 0.45, "Ga": 0.1, "Ba": 0.01}, "threshold_shift_V": 0.883, "largest_force_left_eV_per_angstrom": 0.084, "dopants": {"Ba": {"effective_coordination_number": 6.58, "oxygen_bond_angstrom": 2.752, "share_of_its_oxygens_on_Si": 0.33, "share_of_its_oxygens_on_Hf": 0.8}, "Ga": {"effective_coordination_number": 3.98, "oxygen_bond_angstrom": 1.852, "share_of_its_oxygens_on_Si": 0.5, "share_of_its_oxygens_on_Hf": 0.59}}, "Si_O_Si_bridges": 40, "oxygens_on_one_Si": 16, "O_O_bonds": 0}, "structure_from_the_learned_potentials": {"cell_angstrom": [10.5, 10.5, 29.0], "elements": "Si O Si O O O O O O Si O O Si O O O Si O O O Si O O O Si O O O O O Si O Si Si Si Si Si Si O O O O O Si Si O O O Si O O Si O Si Si O O Si O Si O O O O Si O O O O O Si O O O O Hf O O O O Hf O O Hf O Hf Hf O O O O O Hf O Hf O Hf O Hf Hf Hf O Hf O Hf O Hf O Hf O O Hf O O Hf O Hf O O O O O O Hf Hf Hf Hf O O O O Hf O O O O O O O O O Hf O O O O Ga Ba O Ga Ba O O O Ga Ga Ga O Ga O O O O", "tags": "1101011001111011100000001111101011110001110010010010100110011011100100011222211212221212111121121112121222112221121122111211122112222222111122121111111111111111111", "positions_angstrom": [[7.649, 2.52, 15.048], [8.364, 2.256, 13.69], [9.562, 9.841, 6.607], [1.046, 8.604, 15.002], [8.583, 8.67, 5.999], [9.898, 4.886, 11.008], [0.388, 2.702, 12.345], [3.155, 3.699, 8.162], [9.185, 4.072, 5.902], [2.554, 5.377, 13.044], [1.688, 9.91, 10.271], [0.336, 8.588, 12.286], [8.086, 8.256, 9.715], [2.905, 9.26, 7.894], [3.95, 8.147, 10.207], [5.638, 3.56, 9.742], [2.586, 8.752, 9.461], [1.441, 1.63, 7.598], [7.373, 2.01, 6.081], [2.531, 6.176, 7.612], [7.741, 3.559, 6.533], [5.068, 5.57, 7.892], [2.299, 7.861, 5.671], [6.284, 1.317, 8.353], [0.5, 8.777, 10.662], [1.19, 3.11, 9.883], [8.381, 6.068, 13.002], [3.287, 4.143, 13.829], [9.241, 0.306, 11.571], [8.574, 0.166, 7.624], [5.825, 9.988, 13.752], [7.752, 3.458, 8.189], [4.056, 6.682, 10.95], [6.813, 2.559, 9.244], [5.871, 4.347, 11.156], [7.67, 0.282, 11.277], [7.122, 0.737, 7.097], [2.515, 6.272, 5.994], [0.587, 4.054, 7.617], [3.382, 6.644, 12.44], [6.909, 0.121, 12.731], [3.368, 5.589, 9.979], [2.121, 0.061, 5.693], [1.067, 1.28, 6.029], [8.508, 5.585, 11.463], [4.037, 5.784, 5.517], [10.129, 0.573, 5.694], [1.433, 7.625, 9.881], [3.575, 5.255, 8.446], [0.416, 9.106, 7.118], [7.468, 4.363, 11.296], [7.108, 8.424, 6.698], [5.171, 3.425, 12.268], [5.492, 5.781, 6.331], [1.964, 9.177, 6.568], [7.237, 9.447, 10.44], [5.495, 5.953, 11.174], [1.657, 3.068, 8.334], [7.347, 8.009, 8.257], [0.61, 3.819, 11.234], [8.126, 6.832, 10.481], [6.373, 9.893, 6.538], [1.75, 5.872, 14.367], [1.758, 4.781, 11.829], [10.455, 9.064, 13.834], [0.985, 2.749, 5.32], [1.237, 5.369, 5.446], [7.35, 1.712, 10.54], [6.233, 7.219, 6.065], [6.572, 4.59, 6.005], [0.334, 4.105, 6.017], [6.005, 8.315, 13.715], [8.034, 1.514, 16.249], [2.364, 8.322, 21.86], [0.601, 3.388, 23.675], [4.113, 7.208, 22.147], [5.859, 5.801, 21.661], [0.603, 2.656, 20.138], [4.186, 2.714, 20.02], [7.617, 0.581, 23.612], [5.751, 9.194, 19.691], [4.109, 3.392, 23.673], [0.608, 0.579, 23.618], [4.107, 1.957, 22.148], [6.81, 6.708, 15.704], [0.613, 7.205, 22.153], [9.456, 3.969, 19.884], [7.605, 3.391, 23.671], [7.41, 7.891, 19.996], [3.84, 5.087, 19.246], [9.382, 5.889, 17.33], [3.124, 2.21, 15.336], [9.356, 4.541, 23.248], [9.101, 0.368, 18.761], [5.78, 4.114, 19.648], [2.352, 0.544, 21.663], [6.082, 4.696, 16.344], [4.21, 7.657, 19.98], [7.75, 1.617, 18.276], [2.355, 4.54, 23.248], [2.433, 9.143, 19.851], [5.857, 3.072, 21.853], [0.54, 6.78, 18.296], [4.106, 5.832, 23.614], [0.603, 1.954, 22.146], [4.119, 8.64, 23.675], [4.414, 2.38, 13.765], [0.575, 7.9, 20.104], [5.858, 4.542, 23.242], [7.613, 8.641, 23.673], [5.864, 8.324, 21.852], [2.344, 4.045, 15.801], [0.644, 5.116, 19.387], [9.356, 5.801, 21.667], [3.98, 6.693, 17.999], [2.334, 3.121, 17.733], [9.366, 9.793, 23.244], [9.367, 8.322, 21.86], [1.85, 5.996, 16.902], [7.972, 4.058, 15.632], [5.785, 8.151, 17.842], [0.618, 8.637, 23.68], [4.177, 5.002, 16.33], [2.347, 3.665, 19.588], [7.717, 6.882, 18.326], [7.608, 1.957, 22.142], [5.866, 9.79, 23.243], [7.57, 2.691, 20.067], [4.011, 10.204, 19.485], [5.86, 0.548, 21.661], [7.604, 5.833, 23.62], [7.613, 7.208, 22.147], [4.11, 0.581, 23.617], [2.354, 3.069, 21.863], [9.362, 0.547, 21.657], [2.349, 5.796, 21.665], [9.427, 8.126, 18.175], [1.13, 10.254, 18.923], [6.122, 3.203, 17.85], [3.873, 7.691, 16.044], [0.607, 5.83, 23.625], [2.364, 9.79, 23.248], [7.841, 5.224, 19.526], [9.355, 3.075, 21.855], [4.513, 0.409, 13.421], [6.398, 0.241, 18.658], [5.629, 8.254, 15.829], [4.302, 1.157, 17.393], [0.424, 3.514, 15.693], [7.666, 7.37, 13.987], [0.348, 0.92, 16.579], [2.336, 7.918, 18.251], [5.875, 10.053, 15.426], [8.988, 8.558, 14.286], [2.171, 7.285, 15.449], [9.566, 4.244, 16.578], [9.997, 9.452, 19.365], [5.976, 2.802, 15.027], [9.79, 1.419, 12.888], [9.289, 3.151, 18.067], [0.041, 0.19, 14.043], [5.962, 5.701, 18.098], [9.632, 8.778, 9.78]]}, "structure_after_r2SCAN": {"cell_angstrom": [10.5, 10.5, 29.0], "elements": "Si O Si O O O O O O Si O O Si O O O Si O O O Si O O O Si O O O O O Si O Si Si Si Si Si Si O O O O O Si Si O O O Si O O Si O Si Si O O Si O Si O O O O Si O O O O O Si O O O O Hf O O O O Hf O O Hf O Hf Hf O O O O O Hf O Hf O Hf O Hf Hf Hf O Hf O Hf O Hf O Hf O O Hf O O Hf O Hf O O O O O O Hf Hf Hf Hf O O O O Hf O O O O O O O O O Hf O O O O Ga Ba O Ga Ba O O O Ga Ga Ga O Ga O O O O", "tags": "1101011001111011100000001111101011110001110010010010100110011011100100011222211212221212111121121112121222112221121122111211122112222222111122121111111111111111111", "positions_angstrom": [[7.799, 2.871, 14.885], [8.464, 2.519, 13.522], [9.562, 9.841, 6.607], [1.267, 8.92, 14.887], [8.583, 8.67, 5.999], [9.944, 4.991, 10.926], [0.524, 2.921, 12.372], [3.155, 3.699, 8.162], [9.185, 4.072, 5.902], [2.643, 5.608, 12.934], [1.747, 10.019, 10.221], [0.408, 8.748, 12.236], [8.147, 8.342, 9.662], [2.905, 9.26, 7.894], [4.037, 8.259, 10.117], [5.671, 3.628, 9.716], [2.633, 8.833, 9.454], [1.441, 1.63, 7.598], [7.373, 2.01, 6.081], [2.531, 6.176, 7.612], [7.741, 3.559, 6.533], [5.068, 5.57, 7.892], [2.299, 7.861, 5.671], [6.284, 1.317, 8.353], [0.552, 8.905, 10.61], [1.246, 3.184, 9.897], [8.51, 6.25, 12.956], [3.341, 4.345, 13.69], [9.416, 0.498, 11.389], [8.574, 0.166, 7.624], [6.03, 10.262, 13.65], [7.752, 3.458, 8.189], [4.169, 6.802, 10.84], [6.803, 2.588, 9.208], [5.965, 4.5, 11.064], [7.83, 0.409, 11.17], [7.122, 0.737, 7.097], [2.515, 6.272, 5.994], [0.587, 4.054, 7.617], [3.547, 6.818, 12.346], [7.171, 0.291, 12.661], [3.43, 5.658, 9.97], [2.121, 0.061, 5.693], [1.067, 1.28, 6.029], [8.592, 5.714, 11.427], [4.037, 5.784, 5.517], [10.129, 0.573, 5.694], [1.492, 7.716, 9.904], [3.575, 5.255, 8.446], [0.416, 9.106, 7.118], [7.545, 4.499, 11.282], [7.108, 8.424, 6.698], [5.252, 3.655, 12.218], [5.492, 5.781, 6.331], [1.964, 9.177, 6.568], [7.343, 9.567, 10.383], [5.622, 6.108, 11.015], [1.657, 3.068, 8.334], [7.347, 8.009, 8.257], [0.69, 3.989, 11.202], [8.199, 6.949, 10.459], [6.373, 9.893, 6.538], [1.935, 6.186, 14.278], [1.757, 5.059, 11.766], [10.611, 9.299, 13.765], [0.985, 2.749, 5.32], [1.237, 5.369, 5.446], [7.416, 1.827, 10.496], [6.233, 7.219, 6.065], [6.572, 4.59, 6.005], [0.334, 4.105, 6.017], [6.192, 8.579, 13.662], [8.261, 1.943, 16.122], [2.607, 8.993, 21.694], [0.844, 4.059, 23.509], [4.356, 7.879, 21.98], [6.102, 6.472, 21.495], [0.834, 3.198, 19.964], [4.428, 3.235, 19.87], [7.86, 1.252, 23.446], [6.006, 9.678, 19.501], [4.352, 4.063, 23.507], [0.851, 1.25, 23.452], [4.35, 2.628, 21.982], [7.076, 7.075, 15.67], [0.856, 7.876, 21.987], [9.702, 4.505, 19.674], [7.848, 4.062, 23.505], [7.66, 8.406, 19.804], [4.062, 5.588, 19.104], [9.625, 6.355, 17.125], [3.223, 2.491, 15.262], [9.599, 5.212, 23.082], [9.387, 0.88, 18.625], [6.028, 4.619, 19.489], [2.595, 1.216, 21.497], [6.298, 5.095, 16.212], [4.432, 8.188, 19.818], [8.018, 2.092, 18.134], [2.598, 5.211, 23.082], [2.684, 9.66, 19.64], [6.1, 3.744, 21.687], [0.784, 7.261, 18.089], [4.349, 6.503, 23.448], [0.846, 2.626, 21.98], [4.363, 9.311, 23.509], [4.53, 2.614, 13.698], [0.814, 8.439, 19.91], [6.101, 5.213, 23.076], [7.856, 9.312, 23.507], [6.107, 8.996, 21.685], [2.536, 4.42, 15.679], [0.893, 5.648, 19.232], [9.599, 6.472, 21.501], [4.209, 7.166, 17.86], [2.571, 3.578, 17.607], [9.609, 10.464, 23.078], [9.61, 8.994, 21.693], [2.143, 6.404, 16.789], [8.14, 4.437, 15.401], [6.008, 8.6, 17.685], [0.861, 9.308, 23.514], [4.411, 5.34, 16.106], [2.581, 4.184, 19.43], [7.948, 7.366, 18.118], [7.852, 2.628, 21.976], [6.109, 10.461, 23.077], [7.816, 3.22, 19.905], [4.273, 10.717, 19.346], [6.104, 1.219, 21.495], [7.847, 6.504, 23.454], [7.856, 7.879, 21.981], [4.353, 1.252, 23.45], [2.597, 3.74, 21.697], [9.605, 1.218, 21.49], [2.593, 6.468, 21.499], [9.667, 8.605, 17.97], [1.411, 10.75, 18.654], [6.366, 3.652, 17.729], [4.125, 8.042, 15.883], [0.85, 6.501, 23.459], [2.608, 10.461, 23.082], [8.094, 5.755, 19.347], [9.598, 3.746, 21.688], [4.721, 0.664, 13.285], [6.671, 0.71, 18.489], [5.872, 8.627, 15.704], [4.542, 1.68, 17.303], [0.614, 3.944, 15.552], [7.862, 7.611, 13.909], [0.618, 1.36, 16.31], [2.578, 8.402, 18.064], [6.116, 10.417, 15.302], [9.181, 8.76, 14.285], [2.434, 7.628, 15.282], [9.728, 4.71, 16.348], [10.275, 9.934, 19.119], [6.126, 3.108, 14.92], [9.872, 1.622, 12.741], [9.492, 3.67, 17.884], [0.138, 0.424, 13.912], [6.172, 6.148, 17.95], [9.697, 8.864, 9.711]]}, "run_times": ["melt and quench of 2 cells with the learned potential PET-MAD, 64 runs (163 atoms): 2,168 to 7,586 s each on 4 vCPUs (AMD EPYC, Intel Xeon).", "r²SCAN relaxation, 128 runs (163 atoms): 116 to 710 s each on 16 vCPUs (AMD EPYC, Intel Xeon).", "HSE06 single point, 4 runs (163 atoms): 454 to 679 s each on 16 vCPUs (AMD EPYC)."]}